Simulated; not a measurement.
{"formula": "AgCu2NbSe4", "space_group": "P-42m", "property": "effective masses", "method": {"name": "r²SCAN+rVV10 without spin–orbit coupling or phonons, as the bare bands' conductivity masses, averaged over each edge's carriers at 300 K", "program": "The DFT code and BoltzTraP2 26.3.1", "known_error": "In our tests against HSE06 with spin–orbit coupling, r²SCAN's mean masses were 8% off for the electrons of 12 semiconductors and 13% off for the holes of nine, which were mostly too light."}, "notes": ["A carrier's mass is the harmonic mean over directions.", "The distance to the next band is the least at one k-point, among the states within 0.1 eV of the edge.", "Spin–orbit coupling splits a degenerate valence top, and can make the holes' density-of-states mass lighter.", "The remaining notes are on the crystal's structure and ground state.", "r²SCAN+rVV10 puts Cu's and Ag's filled d levels too high, so such a compound's gap is typically 0.6 to 1.1 eV too narrow, and can close."], "structure": {"cell": {"a": 5.649, "c": 6.034}, "sites": [["Ag", "1a", 0, 0, 0], ["Cu", "2f", 0.5, 0, 0.5], ["Nb", "1c", 0, 0, 0.5], ["Se", "4n", 0.2566, 0.2566, 0.274]], "relaxed_in": "r²SCAN+rVV10", "starting_structure": "a calculated one, made by putting other elements into a structure from the Materials Project or the Crystallography Open Database and relaxing it with the learned potential PET-OMat"}, "values": {"electron_mass_mₑ": 1.1, "electron_masses_by_direction_mₑ": {"in the ab plane": 1.0, "along c": 1.5}, "electron_density_of_states_mass_mₑ": 1.1, "effective_density_of_conduction_states_at_300_K_per_cm3": 3e+19, "conduction_bottom_at": "Z", "distance_to_the_next_conduction_band_eV": 0.61, "hole_mass_mₑ": 0.78, "hole_masses_by_direction_mₑ": {"in the ab plane": 1.1, "along c": 0.52}, "hole_density_of_states_mass_mₑ": 1.4, "effective_density_of_valence_states_at_300_K_per_cm3": 4.2e+19, "valence_top_at": "A", "distance_to_the_next_valence_band_eV": 0.0}, "ground_state": {"method": "r²SCAN+rVV10", "program": "dft", "energy_above_hull_meV_per_atom": 0, "magnetic_order": "none"}, "notes_on_the_results": {"notes": ["Two bands meet at the valence top."]}, "run_times": {"this_property": ["r²SCAN+rVV10 single point with band energies, 2 runs (8 atoms, 48 k-points): 18 s (bands at 25 k-points) and 21 s (bands at 39 k-points) on 4 vCPUs (AMD EPYC).", "r²SCAN+rVV10 single point with band energies, 4 runs (8 atoms, 48 k-points): from 18 s (bands at 320 k-points) to 20 s (bands at 242 k-points) on 16 vCPUs (AMD EPYC), summing to 76 s.", "BoltzTraP2, band interpolation and Boltzmann transport (8 atoms, 5 bands, 458 irreducible k-points): 15 s on 4 vCPUs (Intel Xeon).", "Together these used 24 vCPU-minutes."]}}